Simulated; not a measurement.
{"formula": "TaCoB2", "space_group": "Pnma", "property": "relaxed structure and formation energy", "method": {"name": "r²SCAN", "program": "dft", "known_error": "On alloys and other crystals with few anions or none in our tests, it missed measured formation enthalpies by 0.05 eV per atom and volumes by 1.5% on average."}, "notes": ["A learned potential took the relaxation's first steps, and DFT finished it. No distortion of lower symmetry was looked for, except any that an order of spins or orbitals brings, so the crystal may be unstable against one.", "The values with spin–orbit coupling rest on a further run, with no atom moved. All the others leave it out.", "The hull is built from a list of measured and predicted phases of these elements, in the same method. Most of those were relaxed by a learned potential and then loosely by DFT, which in a few left the potential's cell as it was.", "In our tests the cohesive energies of 22 transition metals missed by 0.4 eV per atom on average, and a compound carries its elements' errors in proportion.", "The states at the Fermi level are averaged over about 0.1 eV.", "A label such as B1 counts that element's sites, in the structure's order.", "The formation energy is relative to bcc Ta, ferromagnetic fcc Co (lower in r²SCAN than its usual form) and α-rhombohedral B.", "The relaxed crystal is itself among the listed phases, one from the Materials Project.", "r²SCAN puts the magnetic metals Cr, Fe and Co too low in energy beside many of their compounds, so one that has been made can seem unstable, most of all where that element is among its competing phases. In our tests, the formation energies of CoSb, Co₂P, Zr₂Co, HfCo₂, FeGe, FeSi and Cr₃Si lay about 0.1 to 0.2 eV per atom above measured ones, but those of Pt's alloys with Cr or Fe (CrPt₃, FePt, FePt₃ and Fe₃Pt) lay about as far below."], "structure": {"cell": {"a": 5.902, "b": 3.141, "c": 8.107}, "sites": [["Ta", "4c", 0.1373, 0.25, 0.1325], ["Co", "4c", 0.4919, 0.25, 0.8863], ["B", "4c", 0.1642, 0.25, 0.8292], ["B", "4c", 0.232, 0.25, 0.4247]], "relaxed_in": "r²SCAN", "before_relaxation": {"source": "a calculated one from the Materials Project", "space_group": "Pnma", "cell": {"a": 5.946, "b": 3.161, "c": 8.179}, "sites": [["Ta", "4c", 0.1386, 0.25, 0.1312], ["Co", "4c", 0.4913, 0.25, 0.8861], ["B", "4c", 0.1636, 0.25, 0.8287], ["B", "4c", 0.233, 0.25, 0.4228]]}}, "values": {"formation_energy_eV_per_atom": -0.612, "energy_above_hull_meV_per_atom": 18, "cohesive_energy_eV_per_atom": 6.88, "band_gap_eV": 0.0, "states_at_fermi_level_per_eV_per_atom": 0.33, "unenhanced_sommerfeld_coefficient_mJ_per_K2_per_mol_of_atoms": 0.77, "density_g_per_cm3": 11.56, "volume_Å3_per_atom": 9.39, "magnetic_order": "none", "formation_energy_with_spin_orbit_eV_per_atom": -0.61, "band_gap_with_spin_orbit_eV": 0.0, "states_at_fermi_level_with_spin_orbit_per_eV_per_atom": 0.33, "dimensions_of_bonding": 3, "is_polar": false, "nearest_neighbours_Å": {"B–B": 1.85, "Co–B": 1.99, "Ta–B": 2.39}, "neighbours": {"Ta": "9 B at 2.39 to 2.53 Å, 5 Co (4 at 2.70 and 1 at 2.89 Å) and 4 Ta (2 at 3.12 and 2 at 3.14 Å)", "Co": "5 B at 1.99 to 2.09 Å, 2 Co at 2.42 Å and 5 Ta (4 at 2.70 and 1 at 2.89 Å)", "B1": "2 B at 1.85 Å, 2 Co at 1.99 and 2.02 Å and 5 Ta (2 at 2.39, 1 at 2.46 and 2 at 2.53 Å)", "B2": "2 B at 1.85 Å (116° apart), 3 Co (2 at 2.08 and 1 at 2.09 Å) and 4 Ta (3 at 2.43 and 1 at 2.44 Å)"}, "lowest_mixture_of_other_formulas": [{"formula": "Ta3Co4B7", "space_group": "Cmcm", "share_of_atoms": 0.875, "formation_energy_eV_per_atom": -0.574, "structure_is_by_analogy": true}, {"formula": "TaB", "space_group": "Cmcm", "share_of_atoms": 0.125, "formation_energy_eV_per_atom": -0.884, "structure_is_from": "the Materials Project"}], "energy_above_that_mixture_meV_per_atom": 1}, "notes_on_the_results": {"notes": ["The crystal lies 18 meV per atom above another structure of this formula, one from our own calculations in space group Pnma too but with its atoms arranged differently. That structure has a formation energy of −0.630 eV per atom and 9.4 Å³ per atom, and is listed with 16 atoms in its primitive cell. On its own mesh of k-points, that structure's gap is zero in r²SCAN.", "No lower state came from starting with parallel or opposed spins."]}, "run_times": {"relaxation_and_ground_state": ["r²SCAN single point, 3 runs (16 atoms): from 8 s (240 k-points, light settings) to 2.1 min (60 k-points, spin-polarised) on 4 vCPUs (AMD EPYC), summing to 2.4 min.", "r²SCAN single point, 9 runs: from 12 s (16 atoms, 576 k-points) to 74 s (32 atoms, 120 k-points, spin-polarised, light settings) on 16 vCPUs, summing to 6.3 min.", "r²SCAN relaxation (16 atoms, 270 k-points, 7 steps): 62 s on 16 vCPUs (Intel Xeon).", "r²SCAN single point with band energies (16 atoms, 300 k-points, bands at 244 k-points): 22 s on 16 vCPUs (Intel Xeon).", "r²SCAN single point with density of states (16 atoms, 162 k-points, 1,296-point k-mesh for the density of states): 14 s on 16 vCPUs (Intel Xeon).", "r²SCAN+SOC single point with density of states (16 atoms, 162 k-points, 1,296-point k-mesh for the density of states): 4.5 min on 16 vCPUs (Intel Xeon).", "Together these used 3.5 vCPU-hours."]}}